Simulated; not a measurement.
{"formula": "ScAl7N8", "space_group": "Cm", "property": "point defect", "of": {"defect": "N on Al's site", "site": ["Al", "2a", 0.5068, 0, 0.0055]}, "method": {"name": "HSE06 supercell at one k-point, with the atoms relaxed from where r²SCAN left them after a search in PBEsol, and corrected for its size, with r²SCAN's changes of energy in a larger supercell of 128 atoms", "program": "VASP 6.6.1, with our DFT code for the band gap and the permittivities, and pydefect 0.10.1 for the correction", "known_error": "This sort of defect wasn't checked systematically, but donors' levels deeper than 0.1 eV were 0.3 eV from measured ones on average, and anion vacancies' 0.5 eV; those tests had no larger supercell and no relaxation in the hybrid."}, "notes": ["Only the nearest neighbours are listed, so longer bonds may be left out. An element's sites are numbered in the order in which the structure lists them.", "The remaining notes are on the crystal's structure and ground state.", "The gap in r²SCAN is typically 20 to 30% too narrow, by our tests."], "caution": "Some of these results are doubtful; see the notes after them.", "values": {"host_band_gap_eV": 5.38, "stable_charges": null, "transition_levels": [{"charges": "+2/+1", "above_valence_band_eV": 1.42, "below_conduction_band_eV": 3.96}, {"charges": "+1/0", "above_valence_band_eV": 1.45, "below_conduction_band_eV": 3.93}, {"charges": "0/-1", "above_valence_band_eV": 2.72, "below_conduction_band_eV": 2.66}, {"charges": "-1/-3", "above_valence_band_eV": null, "below_conduction_band_eV": null}, {"charges": "-3/-4", "above_valence_band_eV": 4.98, "below_conduction_band_eV": 0.4}], "capture_of_a_carrier": {"charge_before": -1, "captures": "hole", "zero_phonon_line_eV": 2.72, "relaxation_energy_eV": 0.97, "mean_phonon_energy_meV": 100, "huang_rhys_factor": 9.7, "classical_barrier_to_nonradiative_capture_eV": 0.79, "emission_peak_if_radiative_eV": 1.75, "emission_width_at_300_K_eV": 0.75}}, "structure": {"cell": {"a": 10.037, "b": 6.321, "c": 7.426, "beta": 132.42}, "sites": [["Sc", "2a", 0, 0, 0], ["Al", "2a", 0.0914, 0, 0.6677], ["Al", "2a", 0.5068, 0, 0.0055], ["Al", "2a", 0.5827, 0, 0.6645], ["Al", "4b", 0.2544, 0.253, 0.5017], ["Al", "4b", 0.3413, 0.2476, 0.1728], ["N", "2a", 0.2063, 0, 1.0004], ["N", "2a", 0.2828, 0, 0.6683], ["N", "2a", 0.7004, 0, 0.0034], ["N", "2a", 0.762, 0, 0.6476], ["N", "4b", 0.0329, 0.2643, 0.1804], ["N", "4b", 0.4455, 0.2523, 0.5033]], "relaxed_in": "r²SCAN", "starting_structure": "an ordered model of a disordered alloy, made by putting other elements into a structure from the Materials Project or the Crystallography Open Database and relaxing it with the learned potential PET-OMat"}, "ground_state": {"method": "r²SCAN", "program": "our DFT code", "energy_above_hull_meV_per_atom": 84, "magnetic_order": "none"}, "notes_on_the_results": {"notes": ["Charges from +2 to −4 were calculated, in a supercell of 64 atoms whose images lie 9.8 Å apart. There, at one mean-value k-point, away from Γ, VASP relaxed 109 defect structures with PBEsol, and then, with r²SCAN, the best at each charge that the defect held. A relaxation stops, often at its first step in the second functional, once it is predicted to gain under 4 meV more in the first or 8 meV in the second, and that gain is counted. One that runs out of steps may have up to 50 meV left. The size correction (after Kumagai and Oba) uses a static permittivity of 8.4 to 10.0 by axis. Each of three sites of Al had its own search through the charges. The numbers here are for the site Al2, on which the defect costs least in r²SCAN, to within 0.05 eV, at a charge of 0. Of the five sites that Al has, only three were calculated.", "VASP then relaxed the perfect cell and seven of the defect's structures in HSE06, on the same lattice. The perfect cell's atoms moved by up to 0.01 Å, which gained 0.00 eV, and the defect's structures were given the same moves beforehand. The valence-band top is the perfect cell's highest level, moved by r²SCAN's step from its k-point to the true top. The gap of 5.38 eV is HSE06's by our DFT code on r²SCAN's structure, plus the 0.03 eV by which relaxing widened it at the cell's k-point.", "The study in r²SCAN has these doubts. The closed shell at a charge of −2 came out unstable beside a stable open one, from whose structure it wasn't started. So a lower form or spin of it may have been missed, and its energy and levels aren't settled. A separate search, for the crystal's doping limits, found this defect lower in the first supercell, with a formation energy at the valence-band top of 3.81 eV at a charge of +3, though perhaps on another site. So a stable charge or a level may be missing or wrong here. The hybrid started only from its structures, so a level beside a charge of −2 isn't settled here either.", "With r²SCAN, VASP also relaxed the states that are stable or nearly so in a larger supercell, of 128 atoms whose images lie 11.9 Å apart, and corrected them likewise. That changed their energies by +0.10 eV at +2, +0.06 eV at +1, +0.27 eV at 0, +0.23 eV at −1, +0.19 eV at −2, +0.26 eV at −3 and +0.37 eV at −4. HSE06 wasn't run in that cell, and its energies at those charges are given the same changes. A still larger cell might move a level by up to as much again, either way.", "As the Fermi level rises through the gap, the defect's charge seems to go from +2 to +1, then 0, then −1, then −3, then −4. (+2/+1) lies 1.42 eV above the valence-band top and 3.96 eV below the conduction-band bottom. (+1/0) lies 1.45 eV above the valence-band top and 3.93 eV below the conduction-band bottom. (0/−1) lies 2.72 eV above the valence-band top and 2.66 eV below the conduction-band bottom. (−1/−3) isn't settled, and came out 3.99 eV above the valence-band top and 1.38 eV below the conduction-band bottom. It takes more than one electron at once (negative U), and there the charge −2 lies 0.23 eV higher. (−3/−4) lies 4.98 eV above the valence-band top and 0.40 eV below the conduction-band bottom.", "Counting from the valence-band top, the study from r²SCAN's energies, in HSE06's gap of 5.35 eV on r²SCAN's structure, has (+2/0) at 1.40 eV; (0/−1) at 2.75 eV; (−1/−3) at 3.97 eV; (−3/−4) at 5.06 eV. Not all of that study's levels are settled.", "At a charge of +2, it has 3 N at 1.31 to 1.35 Å, where Al had 4 N at 1.87 to 1.96 Å, and lies 0.8 Å off the site, and one N atom has moved 0.7 Å towards the defect's site. At a charge of +1, with one unpaired electron and 63% of the atoms' spin on one N, it has 3 N at 1.40 to 1.46 Å, where Al had 4 N at 1.87 to 1.96 Å, and lies 0.6 Å off the site. At a charge of 0, it has 2 N at 1.30 Å, where Al had 4 N at 1.87 to 1.96 Å, and lies 1.2 Å off the site. At a charge of −1, with one unpaired electron and 64% of the atoms' spin on one N, it has 2 N at 1.41 Å, where Al had 4 N at 1.87 to 1.96 Å, and lies 1.1 Å off the site. At a charge of −3, with one unpaired electron and 84% of the atoms' spin on two N, it has 1 N at 1.38 Å, where Al had 4 N at 1.87 to 1.96 Å, and lies 1.5 Å off the site.", "The defect's own relaxation in HSE06 gained 0.06 eV at +2, 0.03 eV at +1, 0.07 eV at 0, 0.02 eV at −1, 0.01 eV at −2, 0.01 eV at −3 and 0.01 eV at −4.", "At a charge of −1 the defect can capture a hole from the valence-band top, which frees 2.72 eV. The atoms then move, by 1.2 amu^½ Å in mass-weighted distance, and give 0.97 eV to phonons, so the emission peaks at 1.75 eV. Of that relaxation, 0.24 eV is the correction for the cell's size, mostly for the ions' polarisation beyond it. The motion and its forces are only those within the cell. By the forces that set off that motion, the phonons' mean energy is 100 meV, and so the Huang–Rhys factor is 9.7. That makes the band 0.73 eV wide at half its height in the cold, and 0.75 eV at 300 K. The two states' parabolas cross 0.79 eV up, which is the classical barrier to capture without light. Any error in HSE06's gap passes into these energies. Stiff modes rule the phonons' mean energy, so the Huang–Rhys factor is a lower bound. In our one test, HSE06 put the emission of C in GaN 0.6 eV too low.", "The levels on the other sites are only for information, and are from r²SCAN's energies in the first supercell, counted from HSE06's valence-band top. On Al4 it costs 0.74 eV more in mid-gap, and has (+2/+1) at 1.37 eV; (+1/−1) at 2.40 eV; (−1/−3) at 3.93 eV; (−3/−4) at 4.63 eV. On Al1 it costs 1.63 eV more in mid-gap, and has (+2/+1) at 0.89 eV; (+1/0) at 2.06 eV; (0/−1) at 2.69 eV; (−1/−2) at 3.14 eV; (−2/−3) at 3.95 eV; (−3/−4) at 4.63 eV.", "The charge +1 is stable by only 0.02 eV, which is within this method's error, so it may not be stable at all. HSE06 often makes so wide a gap too narrow, by a few tenths of an eV or, in the widest, by over 2 eV, so levels may lie further from one edge or both than is given, and one just inside the true gap may be missed."]}, "run_times": {"this_property": ["Our DFT code, r²SCAN single point (16 atoms, 63 k-points): 8 s on 4 vCPUs (AMD EPYC).", "Our DFT code, HSE06 single point with band energies (16 atoms, 32 k-points, bands at 3 k-points): 47 s on 16 vCPUs (AMD EPYC).", "Our DFT code, r²SCAN single point with band energies (16 atoms, 108 k-points, bands at 4 k-points): 12 s on 4 vCPUs (AMD EPYC).", "Our DFT code, r²SCAN DFPT Γ-point phonons, permittivity and Born charges with their ground state (16 atoms, 63 k-points, 63-point k-mesh for the density and further k-points of its own for the field's response): 95 s on 16 vCPUs (Intel Xeon).", "pydefect, finite-size charge corrections, 117 runs: 1 to 4 s each on 4 vCPUs, summing to 4.4 min.", "Its runs, timed or not, include those on the perfect crystal, and the semilocal search for the defect's structures."]}}